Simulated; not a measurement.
{"formula": "CaZrSb2", "space_group": "R3m", "property": "Mössbauer parameters", "of": {"nucleus": "121Sb"}, "method": {"name": "r²SCAN+rVV10", "program": "dft", "known_error": "In our tests its isomer shifts missed 16 measured ones by 0.5 mm/s on average, and its quadrupole couplings missed 83 measured ones of various elements, three of them Sb's, by 10% in the median."}, "notes": ["The parameters are for atoms at rest. Velocities are for the γ ray of 37.13 keV. The coupling is eQVzz, for the ground level's tabulated quadrupole moment Q of −543 mb (Stone, IAEA, INDC(NDS)-0833, 2021). A site's number counts its element's sites in the structure's order.", "The isomer shift is against InSb, from the density at the nucleus by a straight line that is fitted to the measured shifts of 16 sites. In our tests that line put InSb itself at +0.47 mm/s, and not at zero. How well it ranks similar crystals hasn't been tested.", "Spin–orbit coupling is left out, which can move the gradients at and beside Sb. In our tests it moved some heavy elements' by next to nothing, and Bi's in Bi₂Se₃ by over half."], "values": {"sites": {"Sb1": {"isomer_shift_mm_per_s": 1.1, "quadrupole_coupling_mm_per_s": -0.45, "Vzz_1e21_V_per_m2": 1.02, "asymmetry": 0, "Vzz_axis": "along c"}, "Sb2": {"isomer_shift_mm_per_s": 1.02, "quadrupole_coupling_mm_per_s": 0.58, "Vzz_1e21_V_per_m2": -1.33, "asymmetry": 0, "Vzz_axis": "along c"}}, "mean_isomer_shift_mm_per_s": 1.06}, "structure": {"cell": {"a": 4.191, "c": 22.357}, "sites": [["Ca", "3a", 0, 0, 0], ["Zr", "3a", 0, 0, 0.1703], ["Sb", "3a", 0, 0, 0.5767], ["Sb", "3a", 0, 0, 0.7607]], "relaxed_in": "r²SCAN+rVV10", "starting_structure": "a calculated one from the Alexandria database"}, "ground_state": {"method": "r²SCAN+rVV10", "program": "dft", "energy_above_hull_meV_per_atom": 63, "magnetic_order": "none"}, "notes_on_the_results": {"notes": ["By Löwdin's projections, Sb1's valence shell holds 1.58 s and 3.97 p electrons, of which the p orbital along the axis of Vzz holds 1.32 electrons, and the two across it 1.33 each on average; Sb2's valence shell holds 1.60 s and 3.93 p electrons, of which the p orbital along the axis of Vzz holds 1.33 electrons, and the two across it 1.30 each on average. These counts move charge from anions to cations, so they compare only between sites with like neighbours, and to about 0.03 electron. In our tests an imbalance of under 0.2 electron followed the gradient poorly. In a few test crystals an s electron was worth about −19 mm/s of shift, and a p electron +1.", "The remaining notes are on the crystal's structure and ground state.", "The crystal lies 63 meV per atom above another structure of this formula, one from Alexandria in space group R-3m."]}, "run_times": {"this_property": ["r²SCAN+rVV10 single point with electric field gradients, 2 runs (4 atoms): 10 s (4,000 k-points) and 14 s (10,584 k-points) on 16 vCPUs (AMD EPYC).", "r²SCAN+rVV10 single point (4 atoms, 2,048 k-points): 39 s on 4 vCPUs (Intel Xeon).", "Together these used 9.0 vCPU-minutes."]}}